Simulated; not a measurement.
{"formula": "EuMg(CO3)2", "space_group": "R-3", "property": "magnetocrystalline anisotropy and orbital moments", "method": {"name": "r²SCAN with spin–orbit coupling, in the projected form, by second variation, and then self-consistently", "program": "dft", "known_error": "On insulators of Gd and Eu in our tests, the results that passed our checks missed the measured anisotropy by up to 0.4 meV for each such atom. r²SCAN has no unique form for spins that can tilt. On 60 random magnets with small cells, in the DFT code but with older PAW data and coarser k-meshes, the spin–orbit part in its multicollinear form, which we trust less, differed from the projected form's by a median of 21%, and had the other sign for 6."}, "notes": ["These values belong to the calculated collinear order, which may well not be the real one, and another order would have others.", "A half-filled f shell has next to no orbital moment, so its own anisotropy is small. In our tests on gadolinium and on compounds of it and of europium, the results that passed our checks missed the measured anisotropy by up to 0.4 meV for each such atom in insulators, in r²SCAN, and by up to 1.8 in metals, in PBEsol. Semilocal functionals put europium's filled f levels too high, so where they come near the Fermi level the miss can be larger. In our tests on its compounds they mostly came so near that no result passed them.", "The anisotropy is for 0 K, and includes the dipolar energy. We haven't tested the orbital moments against measurements.", "The remaining notes are on the crystal's structure and ground state.", "r²SCAN can make the volume of a compound of divalent Eu 5% too small.", "r²SCAN puts europium's filled 4f states too high, so the real gap may be much wider than r²SCAN's.", "r²SCAN can choose the wrong magnetic order, or give one to a crystal that really has none."], "caution": "Some of these results are doubtful; see the notes after them.", "values": {"anisotropy_constant_MJ_per_m3": 0.074, "anisotropy_energy_meV_per_magnetic_atom": 0.053, "easy_axis": "c", "direction_is_clear_of_the_known_error": false, "spin_magnetisation_T": 0.71, "orbital_moments_μB": {"spins along c": {"Eu": -0.007}, "spins along a": {"Eu": -0.005}}}, "structure": {"cell": {"a": 4.91, "c": 16.433}, "sites": [["Eu", "3a", 0, 0, 0], ["Mg", "3b", 0, 0, 0.5], ["C", "6c", 0, 0, 0.2398], ["O", "18f", 0.0467, 0.4401, 0.9081]], "relaxed_in": "r²SCAN", "starting_structure": "a calculated one from the Open Quantum Materials Database"}, "ground_state": {"method": "r²SCAN", "program": "dft", "energy_above_hull_meV_per_atom": 13, "magnetic_order": "ferromagnetic", "kind_of_order_is_decided_in_this_method": false}, "notes_on_the_results": {"notes": ["Spin–orbit coupling is added to the collinear state by second variation, and then self-consistently. In r²SCAN the spin moments within atomic spheres are Eu 6.79 μB. Without spin–orbit coupling, and on a rough k-mesh, the gap is about 1.2 eV. With the coupling, the narrowest in the self-consistent runs is 0.80 eV.", "The easy axis comes out as c. Spins at right angles to it, along a, cost 0.053 meV per magnetic atom more, so K = 0.074 MJ/m³. K is less than semilocal functionals can miss by for half-filled f shells, so which direction is easier isn't settled.", "In meV per magnetic atom, the energy along a less that along c is made of +0.084 from spin–orbit coupling in second variation, +0.010 from making it self-consistent and −0.041 from the dipolar fields between the atoms (without a sample's shape). Half the change in each element's spin–orbit energy is Eu +0.095, Mg +0.000, C +0.000, O +0.005. That splits what two elements cause together equally between them, and would add up to the first part if second order were exact.", "Orbital moments are means over a site's atoms, projected on orthogonalised (Löwdin) atomic orbitals, in second variation, and positive where parallel to the atom's spin.", "The anisotropy field 2|K|/M would be 0.261 T and the hardness 0.43, but no field, magnetic hardness or energy product is given as a value, since K's sign isn't settled.", "The dipolar part is summed over the spin density of the run without spin–orbit coupling. It leaves out each atom's field on itself, taking an atom to be all the points that lie nearest to it.", "In its projected form, r²SCAN sees the spin density only along the direction that is being tested, so a tilt of the spins away from that direction has no exchange field.", "The finest k-mesh has 648 points, with a smearing of 0.05 eV. The directions are compared by their free energies at that smearing. The PAW data and the cutoff, of 594 eV, are the defaults of the DFT code.", "The remaining notes are on the crystal's structure and ground state.", "The magnetic order is undecided, since the lowest states are too close to rank with confidence.", "The gap depends on the order: in r²SCAN and on the same k-points, another state, with opposed spins and no net moment, has a gap that is 0.11 eV wider."]}, "run_times": {"this_property": ["r²SCAN single point (10 atoms, 81 k-points, spin-polarised): 11 s on 8 vCPUs (Intel Xeon).", "NumPy and SciPy, dipolar sum over the spin density: 7 s on 8 vCPUs (Intel Xeon).", "r²SCAN single point with force-theorem magnetic anisotropy, continued from the converged state, 2 runs (10 atoms, 81 k-points, spin-polarised): 29 s and 92 s (648-point k-mesh for the non-self-consistent bands) on 8 vCPUs (Intel Xeon).", "r²SCAN+SOC single point, 2 runs (10 atoms, 648 k-points, non-collinear): 2.4 to 5.7 min each on 8 vCPUs (Intel Xeon).", "Together these used 83 vCPU-minutes."]}}